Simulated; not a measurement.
{"material": "4 layers of MoS₂, stacked as AbA BcB CaC AbA, with added electrons or holes", "series": ["4 layers of MoS₂, stacked as AbA BcB CaC AbA: the density of added electrons changes"], "method": "Plane-wave PAW DFT in VASP, for free-standing layers, in r²SCAN+rVV10, rev-vdW-DF2, rev-vdW-DF2 with spin–orbit coupling and LDA at 380 eV and 27×27 k-points. Each method's structures were relaxed with no field or carriers, and their atoms are held, so only the electrons respond. Electrons are added, or for a negative density taken away, with Fermi–Dirac fillings at 300 K and a truncated Coulomb interaction. So their field is the same on both sides, as between two distant, equal gates. A point is null where that field would pull the electrons out into the vacuum. Energies are the electrons' free energies. There is no magnetism, and spin–orbit coupling only where it's named, though it can decide which valleys the carriers fill. VASP's BRMIX warning comes at the first mixing, since the runs start from neutral atoms. With added electrons, the band edge is also sought between the k-points, every 0.02 Å⁻¹ along the lines of symmetry. Each layer's type of structure is assumed, and it may never have been made in that form. The FFT grids are set by hand, so that compared runs share them, and VASP warns wherever one is under its accurate size.", "definitions": "A stacking's letters are its planes' sites from the bottom, with capitals for the anions and a space between layers. The potential's step is the electrostatic potential in the vacuum above less that below, and so is positive where the dipole points up. With carriers, each side's sloping potential is carried on to the plane midway between the outermost atoms. Each list runs over the stated points.", "known_errors": ["Against measurements, r²SCAN+rVV10's mean absolute error, as a share of their mean, is 38% for the steps of MoS₂'s and WSe₂'s bilayers with up to 5×10¹² carriers/cm² (Deb et al., arXiv:2206.12215; 9 values, mostly too high; 82% in changes between like cases, with 8 of 13 the right way; mark missed). The marks are our own, and were set beforehand. In rev-vdW-DF2 with spin–orbit coupling the error is 52%, with 13 of those changes the right way. Those devices had one gate, where this calculation has two, and their authors warn that the probe underestimates the step under a gate.", "With the atoms held, the lattice's own response is missing."], "added_electrons_1e13_per_cm2": [-3, -1, -0.3, 0, 0.3, 1, 3], "stack": {"potential's_step_mV": {"r²SCAN+rVV10": [-53.5, -113.4, -149.0, -166.9, -109.7, -49.7, -21.2], "rev-vdW-DF2": [-71.0, -135.2, -171.3, -189.2, -163.3, -113.3, -34.3], "rev-vdW-DF2 with spin–orbit coupling": [-71.0, -135.2, -171.2, -189.1, -162.9, -112.6, -33.3], "LDA": [-118.1, -194.8, -232.8, -250.9, -226.7, -177.0, -80.7]}, "carriers'_share_on_each_layer_from_the_bottom": {"r²SCAN+rVV10": [[0.13, 0.28, 0.36, 0.23], [0.07, 0.29, 0.45, 0.2], [0.05, 0.28, 0.47, 0.19], null, [0.65, 0.23, 0.09, 0.03], [0.52, 0.21, 0.14, 0.13], [0.46, 0.13, 0.11, 0.29]], "rev-vdW-DF2": [[0.11, 0.28, 0.38, 0.23], [0.05, 0.28, 0.46, 0.21], [0.04, 0.26, 0.49, 0.2], null, [0.34, 0.4, 0.21, 0.05], [0.33, 0.37, 0.23, 0.07], [0.34, 0.29, 0.23, 0.15]], "rev-vdW-DF2 with spin–orbit coupling": [[0.11, 0.28, 0.38, 0.23], [0.05, 0.28, 0.46, 0.21], [0.04, 0.26, 0.49, 0.2], null, [0.34, 0.4, 0.21, 0.05], [0.33, 0.37, 0.22, 0.07], [0.34, 0.29, 0.23, 0.15]], "LDA": [[0.08, 0.27, 0.42, 0.23], [0.04, 0.25, 0.48, 0.22], [0.03, 0.24, 0.5, 0.23], null, [0.36, 0.4, 0.2, 0.05], [0.35, 0.38, 0.21, 0.06], [0.34, 0.33, 0.23, 0.11]]}, "Fermi_level_over_the_carriers'_band_edge_meV": {"r²SCAN+rVV10": [-85.0, -20.0, 23.0, null, -42.0, -13.0, 22.0], "rev-vdW-DF2": [-84.0, -19.0, 23.0, null, -72.0, -40.0, -8.0], "rev-vdW-DF2 with spin–orbit coupling": [-84.0, -19.0, 23.0, null, -57.0, -23.0, 11.0], "LDA": [-96.0, -23.0, 21.0, null, -69.0, -36.0, -2.0]}}, "r²SCAN+rVV10_structure_of_the_stack": {"cell_A": [[2.7463, -1.5856, 0.0], [2.7463, 1.5856, 0.0], [0.0, 0.0, 37.0]], "fractional_positions": {"S": "0.0000 0.0000 0.2059; 0.0000 0.0000 0.2901; 0.3333 0.3333 0.3740; 0.3333 0.3333 0.4582; 0.6667 0.6667 0.5418; 0.6667 0.6667 0.6261; 0.0000 0.0000 0.7099; 0.0000 0.0000 0.7941", "Mo": "0.3333 0.3333 0.2480; 0.6667 0.6667 0.4161; 0.0000 0.0000 0.5839; 0.3333 0.3333 0.7520"}}, "run_times": ["r²SCAN+rVV10 relaxation in VASP, 2 runs (3 atoms): 91 to 117 s each on 8 vCPUs (AMD EPYC).", "r²SCAN+rVV10 relaxation in VASP (12 atoms): 511 s on 16 vCPUs (AMD EPYC).", "r²SCAN+rVV10 single point with carriers in VASP, 4 runs (12 atoms): 354 to 640 s each on 32 vCPUs (AMD EPYC).", "r²SCAN+rVV10 single point and bands with carriers in VASP, 3 runs (12 atoms): 448 to 614 s each on 32 vCPUs (AMD EPYC, Intel Xeon).", "rev-vdW-DF2 relaxation in VASP, 2 runs (3 to 12 atoms): 71 to 476 s each on 8 vCPUs (AMD EPYC).", "rev-vdW-DF2 single point with carriers in VASP, 4 runs (12 atoms): 124 to 253 s each on 32 vCPUs (AMD EPYC, Intel Xeon).", "rev-vdW-DF2 single point and bands with carriers in VASP, 3 runs (12 atoms): 308 to 356 s each on 32 vCPUs (AMD EPYC).", "rev-vdW-DF2 single point with carriers and spin–orbit coupling in VASP, 4 runs (12 atoms): 2,251 to 3,519 s each on 32 vCPUs (AMD EPYC, Intel Xeon).", "rev-vdW-DF2 single point and bands with carriers and spin–orbit coupling in VASP, 3 runs (12 atoms): 1,445 to 2,203 s each on 32 vCPUs (AMD EPYC, Intel Xeon).", "LDA relaxation in VASP, 2 runs (3 to 12 atoms): 29 to 455 s each on 8 vCPUs (AMD EPYC).", "LDA single point with carriers in VASP, 4 runs (12 atoms): 125 to 274 s each on 32 vCPUs (AMD EPYC, Intel Xeon).", "LDA single point and bands with carriers in VASP, 3 runs (12 atoms): 246 to 990 s each on 32 vCPUs (AMD EPYC, Intel Xeon)."]}